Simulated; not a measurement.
{"formula": "ZrFeSi0.25P0.75", "space_group": "Pnma", "property": "random alloy", "of": {"alloy": "ZrFeSi1-xPx", "x": 0.75}, "method": {"name": "r²SCAN on a special quasirandom cell of 60 atoms, at 0 K and without the entropy of mixing", "program": "The DFT code, and icet 4.0 for the arrangement", "known_error": "We have no test on such alloys, and in our tests on eight alloys of two metals, the mixing energy missed the measured or fitted one by 17 meV per atom on average, and by 48 in Cu–Au."}, "notes": ["In our tests on metals, r²SCAN made strong magnets' moments 14% too large on average, and gave moments to many that have no magnetic order, which can also shift a mixing energy.", "Without a U, r²SCAN's gap in a compound with moments on an open d shell can be several times too narrow, or missing.", "The distances are means over each shared site's 9 nearest atoms.", "r²SCAN puts the magnetic metals Cr, Fe and Co too low in energy beside many of their compounds, so one that has been made can seem unstable, most of all where that element is among its competing phases. In our tests, the formation energies of CoSb, Co₂P, Zr₂Co, HfCo₂, FeGe, FeSi and Cr₃Si lay about 0.1 to 0.2 eV per atom above measured ones, but those of Pt's alloys with Cr or Fe (CrPt₃, FePt, FePt₃ and Fe₃Pt) lay about as far below."], "structure": {"cell": {"a": 6.45, "b": 3.621, "c": 7.584}, "sites": [["Zr", "4c", -0.0313, 0.25, 0.1735], ["Fe", "4c", 0.3675, 0.25, 0.9385], [{"Si": 0.25, "P": 0.75}, "4c", 0.2313, 0.25, 0.6247]], "relaxed_in": "r²SCAN", "starting_structure": "one between the relaxed ZrFeSi and ZrFeP, both begun in the structure of ZrFeSi, which is a calculated one from the Materials Project"}, "values": {"mixing_energy_meV_per_atom": -4.6, "interaction_parameter_eV_per_shared_site": -0.073, "formation_energy_eV_per_atom": -0.943, "net_spin_moment_μB_per_atom": 0.0, "mean_sizes_of_spin_moments_in_atomic_spheres_μB": {"Fe": 2.33}, "density_g_per_cm3": 6.65, "volume_Å3_per_atom": 14.76, "volume_above_vegards_law_percent": 0.0, "mean_nearest_neighbour_distances_Å": {"Zr–Si": 2.71, "Zr–P": 2.69, "Fe–Si": 2.44, "Fe–P": 2.42}}, "ground_state": {"method": "r²SCAN", "program": "dft", "energy_above_hull_meV_per_atom": 12}, "notes_on_the_results": {"notes": ["Among measured and predicted phases the hull is of ZrP (P6_3/mmc), ZrFeSi (Pnma) and Fe, and lies 17 meV per atom below the end members in this structure, from which the mixing energy is taken.", "The mixing energy takes the end members on the cell's own k-points, and would be −4.5 meV per atom with them on their usual meshes. In our tests on small cells of metals, the k-points left errors of up to 4 meV per atom in the mixing energy.", "The cell's spins were started in the antiferromagnetic order that was found for ZrFeP. Another cell, which was started in ZrFeSi's order, gave a mixing energy of 14.4 meV per atom, at x = 0.75. No other start was tried, so a lower state may exist, and a real alloy's spins may be disordered. The mixing energy is taken from each end member's own lowest state, which for ZrFeSi is ferromagnetic.", "The structure is the supercell's average, in ZrFeSi's symmetry, and the atoms lie up to 0.05 Å from its sites. A learned potential took the relaxation's first steps, and DFT finished it.", "The formation energy is relative to ω-Zr (lower in r²SCAN than its usual form), ferromagnetic bcc Fe, black P (measured enthalpies usually start from red P or else from white P, which lies higher) and diamond Si."]}, "run_times": {"this_property": ["r²SCAN single point, 23 runs: from 8 s (12 atoms, 54 k-points, spin-polarised) to 3.3 min (24 atoms, 135 k-points, spin-polarised, light settings) on 4 vCPUs, summing to 14 min.", "r²SCAN single point, 4 runs (24 atoms, spin-polarised, light settings): from 3 s to 4 s (both of those: 120 k-points) on one H100 GPU, summing to 14 s.", "r²SCAN single point, 13 runs (spin-polarised): from 7 s (12 atoms, 270 k-points, light settings) to 39 s (24 atoms, 120 k-points, light settings) on 16 vCPUs, summing to 4.0 min.", "r²SCAN relaxation, 5 runs (12 atoms): from 17 s (224 k-points, 6 steps) to 3.3 min (224 k-points, spin-polarised, 16 steps) on 4 vCPUs, summing to 6.3 min.", "r²SCAN relaxation, 3 runs (12 atoms, spin-polarised): from 4 s (216 k-points, 3 steps) to 6 s (224 k-points, 9 steps) on one H100 GPU, summing to 13 s.", "r²SCAN relaxation, 2 runs (spin-polarised): 28 s (12 atoms, 180 k-points, 7 steps) and 54 s (24 atoms, 120 k-points, 10 steps) on 16 vCPUs (AMD EPYC).", "r²SCAN single point (24 atoms, 126 k-points, spin-polarised, light settings): 32 s on one H100 GPU.", "r²SCAN single point (12 atoms, 240 k-points, spin-polarised, light settings): 5.5 min on 4 vCPUs (Intel Xeon 6975P-C).", "r²SCAN single point with band energies, 4 runs (12 atoms, 480 k-points, spin-polarised): from 72 s (bands at 226 k-points) to 2.2 min (bands at 331 k-points) on 4 vCPUs (Intel Xeon), summing to 6.4 min.", "r²SCAN single point with band energies (12 atoms, 480 k-points, bands at 39 k-points, spin-polarised): 14 s on 16 vCPUs (AMD EPYC).", "The learned potential PET-OMat, first guess at the structure, which DFT may not use (12 atoms): 9 s on 4 vCPUs (Intel Xeon).", "r²SCAN single point, 4 runs (12 atoms): from 7 s (270 k-points, light settings) to 17 s (60 k-points, spin-polarised) on 4 vCPUs (AMD EPYC), summing to 46 s.", "r²SCAN single point, 50 runs (spin-polarised): from 5 s (12 atoms, 240 k-points, light settings) to 7.7 min (60 atoms, 120 k-points) on 16 vCPUs, summing to 28 min.", "r²SCAN relaxation, 15 runs: from 7 s (12 atoms, 84 k-points, spin-polarised, 5 steps) to 5.9 min (60 atoms, 48 k-points, spin-polarised, 7 steps) on 16 vCPUs, summing to 14 min.", "r²SCAN single point with band energies (12 atoms, 500 k-points, bands at 334 k-points, spin-polarised): 30 s on 16 vCPUs (AMD EPYC).", "The learned potential PET-OMat, relaxations of the shaken end members, with the choice of their supercell (60 atoms): 25 s on 4 vCPUs (Intel Xeon).", "icet and the learned potential PET-OMat, search for a special quasirandom structure, and its relaxation to start DFT from (60 atoms): 21 s on 4 vCPUs (Intel Xeon).", "Together these used 15 vCPU-hours and 59 s of an H100.", "Its runs, timed or not, include those on its pure end members."]}}